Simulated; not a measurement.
{"formula": "Sr4Hf3TiO12", "space_group": "P-1", "property": "spin–orbit splittings at the band edges", "method": {"name": "r²SCAN with spin–orbit coupling", "program": "dft", "known_error": "In our tests on 11 semiconductors with no atom heavier than tellurium, r²SCAN's split-off energies were typically 5% under the measured ones (in Carrier and Wei, arXiv:cond-mat/0403409), while its gaps are usually too narrow, and its spin splittings have had only one test against measurement (Sakano et al., arXiv:1205.3005)."}, "notes": ["The bands, and so the gap, were made self-consistent with spin–orbit coupling, with no atom moved.", "The crystal has an inversion, which with time reversal keeps every level twofold, so no band's spins are split.", "Coordinates of k are in the reciprocal axes of the conventional cell.", "The remaining notes are on the crystal's structure and ground state.", "In a wide-gap oxide of Ti, V, Nb, Ta, Mo or W, the gap in r²SCAN is typically 0 to 15% below the measured edge of absorption, by our tests."], "values": {"r²SCAN_gap_without_the_coupling_eV": 3.19, "r²SCAN_gap_with_the_coupling_eV": 3.18, "valence_top_at": "near k = (0, 0, 0.17)", "conduction_bottom_at": "Γ", "valence_spin_splitting_meV": 0, "valence_spin_splitting_coefficient_α_eV_Å": 0, "conduction_spin_splitting_meV": 0, "conduction_spin_splitting_coefficient_α_eV_Å": 0}, "structure": {"cell": {"a": 5.714, "b": 5.716, "c": 8.1, "alpha": 90.03, "beta": 90.09, "gamma": 89.94}, "sites": [["Sr", "2i", 0.0183, 0.5019, 0.7429], ["Sr", "2i", 0.4837, 1.0018, 0.2575], ["Hf", "1a", 0, 0, 0], ["Hf", "1b", 0, 0, 0.5], ["Hf", "1e", 0.5, 0.5, 0], ["Ti", "1h", 0.5, 0.5, 0.5], ["O", "2i", 0.0123, 0.9411, 0.251], ["O", "2i", 0.2053, 0.2952, 0.0282], ["O", "2i", 0.2434, 0.2693, 0.4732], ["O", "2i", 0.2693, 0.7561, 0.529], ["O", "2i", 0.2952, 0.7946, 0.9691], ["O", "2i", 0.5064, 0.5541, 0.2579]], "relaxed_in": "r²SCAN", "starting_structure": "a calculated one from the Materials Project"}, "ground_state": {"method": "r²SCAN", "program": "dft", "energy_above_hull_meV_per_atom": 12, "magnetic_order": "none"}, "notes_on_the_results": {"notes": ["Without the coupling, neither edge is a threefold level that lies clear of the other bands, so no split-off energy is given."]}, "run_times": {"this_property": ["r²SCAN+SOC single point with band energies (20 atoms, 36 k-points, with a search for the band edges over many further k-points): 28 s on 16 vCPUs (AMD EPYC)."]}}